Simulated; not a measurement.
{"formula": "Sc3As2Se", "space_group": "Immm", "property": "electron–phonon coupling and superconductivity", "method": {"name": "Harmonic phonons and their coupling to the electrons by linear response in r²SCAN, without spin–orbit coupling, and then the isotropic Eliashberg equations, with an assumed μ* of 0.13, the conventional value (arXiv:cond-mat/9604124), which we take at the phonons' root mean square energy", "program": "dft", "known_error": "In our tests on 39 superconductors it gave 0.3 to 5.5 times the measured transition temperature, and typically 1.3 times, on 20 its λ was typically 1.5 times the value inferred from experiment, and a few metals that hardly superconduct, or don't, got transitions of up to 12 K."}, "notes": ["The mesh of phonons stands for a supercell 12 Å wide. The electrons' smearing of 0.4 eV, with which the phonons were calculated, can hide a weak charge-density wave. For the sums over the Fermi surface, the phonons and their coupling were interpolated onto a much denser mesh.", "A transition temperature of zero means that none was found down to 0.1 K."], "caution": "Some of these results are doubtful; see the notes after them.", "values": {"electron_phonon_coupling_lambda": 0.21, "lambda_by_the_element_that_moves": {"Sc": 0.11, "As": 0.07, "Se": 0.03}, "three_lowest_branches_share_of_lambda_percent": 11, "most_strongly_coupled_share_of_the_zone_that_gives_half_of_lambda_percent": 40, "superconducting_temperature_K": 0.0, "superconducting_temperature_at_other_mu_star_K": {"0.10": 0, "0.16": 0}, "superconducting_temperature_anisotropic_K": 0.0, "sommerfeld_coefficient_with_phonon_enhancement_mJ_per_K2_per_mol_of_formula_units": 5.2, "states_of_both_spins_at_fermi_level_per_eV_per_atom": 0.3, "plasma_energy_eV": 4.1, "root_mean_square_fermi_speed_1e6_m_per_s": 0.66, "coupling_weighted_logarithmic_mean_phonon_energy_meV": 23, "coupling_weighted_root_mean_square_phonon_energy_meV": 25, "lambda_times_mean_square_phonon_energy_meV2": 130, "phonon_energy_below_which_half_of_lambda_lies_meV": 26, "highest_phonon_energy_meV": 33}, "structure": {"cell": {"a": 3.864, "b": 5.468, "c": 11.618}, "sites": [["Sc", "2a", 0, 0, 0], ["Sc", "4i", 0, 0, 0.3261], ["As", "4j", 0.5, 0, 0.165], ["Se", "2d", 0.5, 0, 0.5]], "relaxed_in": "r²SCAN", "starting_structure": "a calculated one from the Open Quantum Materials Database"}, "ground_state": {"method": "r²SCAN", "program": "dft", "energy_above_hull_meV_per_atom": 0, "magnetic_order": "none"}, "notes_on_the_results": {"notes": ["With an eighth of the points on the mesh for the Fermi surface, λ comes out 3% lower. The full mesh's density of states is within 3% of the converged one. The phonons' own mesh wasn't refined. The phonons were calculated directly at none of the wavevectors that would double the primitive cell, so an instability there could be missed."]}, "run_times": {"this_property": ["r²SCAN single point, 2 runs (6 atoms): 7 s (72 k-points) and 13 s (960 k-points) on 4 vCPUs (Intel Xeon).", "r²SCAN relaxation (6 atoms, 320 k-points, 2 steps): 5 s on 4 vCPUs (AMD EPYC 9R45).", "r²SCAN DFPT electron–phonon coupling with its ground state, Boltzmann resistivity and Eliashberg equations (6 atoms, 243 k-points, 9-point q-mesh, 4,608-point fine k- and q-mesh): 26 min on 60 vCPUs (AMD EPYC).", "Together these used 26 vCPU-hours."]}}